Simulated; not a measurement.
{"formula": "Ga4BiAs3", "space_group": "P-43m", "property": "shifts of the vibrations at Γ with pressure", "method": {"name": "harmonic modes at Γ, from force constants by displacements in r²SCAN+rVV10, in cells with 2% less and more volume, with the shape and atoms relaxed", "program": "The DFT code, with our own scripts for the modes and their slopes", "known_error": "In our only test on a metal, Sb, the slope was nearly twice the measured one, while in 14 insulators without moments, half of 62 measured slopes, all under 10 cm⁻¹ per GPa, were met within 0.4."}, "notes": ["A Grüneisen parameter is −d ln ν/d ln V, and a slope is that times the frequency over the bulk modulus, both at zero pressure and 0 K.", "In our tests, two codes' Grüneisen parameters differed by up to 0.15 for lines above 170 cm⁻¹, and mostly by up to 0.4 for those from 90 to 150, and none under 90 was compared. For a line near 90 cm⁻¹ that pressure softens fast, they were −5.9 and −4.4.", "In our tests on 20 non-magnetic metals in r²SCAN, 1.5 times the k-points along each axis changed the highest line's Grüneisen parameter by 3% or less in 18, and by 10 and 14% in the other two.", "The k-points can move a metal's low modes far: in our tests a denser mesh raised one by half in one metal, and made a large imaginary one real in another.", "The vibrations are calculated without spin–orbit coupling, which can shift them with such heavy atoms."], "caution": "Some of these results are doubtful; see the notes after them.", "structure": {"cell": {"a": 5.815}, "sites": [["Ga", "4e", 0.2615, 0.2615, 0.2615], ["Bi", "1a", 0, 0, 0], ["As", "3c", 0, 0.5, 0.5]], "relaxed_in": "r²SCAN+rVV10", "starting_structure": "a calculated one from the Materials Project"}, "values": {"highest_mode_slope_cm-1_per_GPa": 5.2, "highest_mode_gruneisen_parameter": 1.36, "least_gruneisen_parameter_of_modes_from_50_cm-1": -1.5, "modes": [{"frequency_cm-1": 57, "symmetry": "T2", "allowed_in": "Raman and infrared", "gruneisen_parameter": -1.5, "slope_cm-1_per_GPa": -1.4, "kinetic_energy_and_motion": "Ga 42%, Bi 37%, As 21%"}, {"frequency_cm-1": 70, "symmetry": "T1", "allowed_in": "neither Raman nor infrared", "gruneisen_parameter": -1.2, "slope_cm-1_per_GPa": -1.3, "kinetic_energy_and_motion": "Ga 58%, As 42%"}, {"frequency_cm-1": 188, "symmetry": "T2", "allowed_in": "Raman and infrared", "gruneisen_parameter": 1.16, "slope_cm-1_per_GPa": 3.4, "kinetic_energy_and_motion": "As 51%, Bi 25%, Ga 23%"}, {"frequency_cm-1": 218, "symmetry": "E", "allowed_in": "Raman", "gruneisen_parameter": 1.14, "slope_cm-1_per_GPa": 3.9, "kinetic_energy_and_motion": "Ga 100%; stretches Ga–As"}, {"frequency_cm-1": 225, "symmetry": "T2", "allowed_in": "Raman and infrared", "gruneisen_parameter": 1.64, "slope_cm-1_per_GPa": 5.7, "kinetic_energy_and_motion": "As 48%, Ga 45%; stretches Ga–As and Ga–Bi"}, {"frequency_cm-1": 233, "symmetry": "T1", "allowed_in": "neither Raman nor infrared", "gruneisen_parameter": 1.73, "slope_cm-1_per_GPa": 6.3, "kinetic_energy_and_motion": "As 58%, Ga 42%; stretches Ga–As"}, {"frequency_cm-1": 236, "symmetry": "A1", "allowed_in": "Raman", "gruneisen_parameter": 0.81, "slope_cm-1_per_GPa": 3.0, "kinetic_energy_and_motion": "Ga 100%; stretches Ga–Bi"}, {"frequency_cm-1": 247, "symmetry": "T2", "allowed_in": "Raman and infrared", "gruneisen_parameter": 1.36, "slope_cm-1_per_GPa": 5.2, "kinetic_energy_and_motion": "Ga 51%, As 48%; stretches Ga–As"}], "bulk_modulus_GPa": 64}, "ground_state": {"method": "r²SCAN+rVV10", "program": "dft", "energy_above_hull_meV_per_atom": 57, "magnetic_order": "none"}, "notes_on_the_results": {"notes": ["If it's really a metal, free electrons largely hide the infrared lines.", "A separate calculation of its harmonic spectrum, by frozen waves, found no imaginary mode at its own wavevectors.", "The remaining notes are on the crystal's structure and ground state.", "The ground state's bands, in r²SCAN+rVV10, touch or overlap only slightly, and that functional can close a real gap."]}, "run_times": {"this_property": ["r²SCAN+rVV10 relaxation in a fixed cell, 3 runs (8 atoms, 500 k-points): from 7 s (1 step) to 13 s (3 steps) on 16 vCPUs (AMD EPYC), summing to 31 s.", "r²SCAN+rVV10 finite-difference Γ-point phonons with their ground state, 3 runs (8 atoms, 500 k-points): 89 s to 1.7 min each on 16 vCPUs (AMD EPYC), summing to 4.8 min.", "Together these used 85 vCPU-minutes."]}}